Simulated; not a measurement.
{"formula": "Ca6Cu2Zn", "space_group": "Immm", "property": "magnetic ground state among collinear orders", "method": {"name": "r²SCAN", "program": "dft", "known_error": "On metals with no moment on V to Ni or in an f shell in our tests, it told rightly whether a magnet has a net moment or is an antiferromagnet in 4 of 7, gave moments to 7 of 18 that have no magnetic order, and made weak magnets' moments several times too large. Its competing phases and elements may have used any of our builds. Put on one zero, their energies agreed within 0.13 meV per atom in nine of ten, but about one magnetic run in fifty ended in another state."}, "notes": ["The moments are spins alone, and a site's is that within a sphere whose radius is about 0.4 of its atom's shortest bond.", "A label such as Zn1 counts that element's sites, in the structure's order.", "The polarisation is averaged over about 0.1 eV."], "caution": "Some of these results are doubtful; see the notes after them.", "values": {"magnetic_order": "ferromagnetic", "kind_of_order_is_decided_in_this_method": true, "net_moment_μB_per_formula_unit": 0.51, "magnetisation_T": 0.023, "site_moments_μB": {"Zn1": 0.17}, "spin_polarisation_at_fermi_level_percent": 1, "list_of_orders": [{"order": "parallel spins", "energy_meV_per_magnetic_atom": 0}, {"order": "parallel spins on Zn1 with the smaller Zn1 opposed (0.2 μB on only half of the Zn)", "energy_meV_per_magnetic_atom": 3.6}, {"order": "no moments", "energy_meV_per_magnetic_atom": 11.4}]}, "structure": {"cell": {"a": 9.755, "b": 10.111, "c": 10.737}, "sites": [["Ca", "8l", 0, 0.305, 0.2342], ["Ca", "8m", 0.1991, 0, 0.1736], ["Ca", "8n", 0.283, 0.3191, 0], ["Cu", "4g", 0, 0.127, 0], ["Cu", "4i", 0, 0, 0.3867], ["Zn", "2b", 0, 0.5, 0.5], ["Zn", "2d", 0.5, 0, 0.5]], "relaxed_in": "r²SCAN", "starting_structure": "a calculated one from the Alexandria database"}, "ground_state": {"method": "r²SCAN", "program": "dft", "energy_above_hull_meV_per_atom": 41}, "notes_on_the_results": {"notes": ["By their coarse meshes of k-points, the list's energies can be several meV off.", "DFT often gives a metal weak moments that the real one lacks, so this one's may not be real.", "This is the lowest state found from four collinear starts. The list's distances and energies, per magnetic atom, are from rougher runs with fewer k-points, on the structure relaxed from parallel spins. With the two compared states relaxed and with the full k-points, the best other state lies 8.9 meV per magnetic atom higher. Most of the moment lies outside the spheres of the atoms that count as magnetic, so these energies aren't couplings between those atoms' spins. The atoms that count as magnetic here are half of the Zn."]}}